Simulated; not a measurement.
{"material": "amorphous Si₃₈C₃₃N₂₉ at 2.188 g/cm³", "family": "covalent amorphous films", "design": {"base": "C", "second": "N", "second_percent": 29, "third": "Si", "third_percent": 38, "fourth": null, "fourth_percent": 0, "packing": 75}, "nominal_atomic_percent": {"C": 33.0, "N": 29.0, "Si": 38.0}, "method": "Learned potentials (NEPs) cooled 6 melts of about 100 atoms (starting temperature 3700 to 4100 K) at 8.1 to 36 K/ps, at the design's density. Of several coolings of each, the amorphous one of lowest energy was annealed by the learned potential PET-MAD. The amorphous ones were 6 from NEP89. r²SCAN+rVV10 then relaxed each glass's atoms at 0 K. Springs hindered gas molecules from forming while it was hot, and where there is Si they also hinder any O from bonding to C or H. The density is an input. So fast a quench leaves far more dangling bonds than a real film has, and the composition may really crystallise or unmix. VASP then calculated the cells in r²SCAN+rVV10 at one k-point, without spin. A cell counts as relaxed if no force is over 0.15 eV/Å. A learned potential proposes how the ions follow a strain or a field, and directions in which it slides are pinned. That can leave one cell's modulus a fifth too high. The moduli are Voigt's averages, an upper bound. Neighbours are counted within 0.4 Å of the sum of their covalent radii but not across four-membered rings, and their means are over the atoms other than hydrogen. The mean bond length averages each kind of bond's median, and leaves out bonds to hydrogen. The formation energy is from the elements' crystals and molecules, whose runs had their own cutoff and k-meshes, with no correction. The electrons' responses are plain r²SCAN's. The spectrum is of independent electrons on a finer mesh, with the empty bands raised by HSE06's shift. The index is at 633 nm, from ε∞ in a finite field, with that spectrum's dispersion. A defect's absorption can pull a cell's index below √ε∞.", "check_against_measurements": {"summary": "Against measurements on deposited films, at their measured densities, this method's mean error, and its root-mean-square error in a change, were: Young's modulus 15% high and 31% (9 cases, and 4 with no value); index 31% high and 76% (10 cases, and 7 with no value); dielectric constant κ 4% low and 23% (13 cases, and 1 with no value). Over amorphous materials of all sorts, they were 1% high and 2% for 50 bond lengths, and 1% high and 13% for 53 coordination numbers. The index did no better than predicting no change. No formation energy or thermal conductivity was compared.", "properties": {"Young's modulus": {"bar": "missed, with an error in a change of 31%, against a bar of 22% and 143% for predicting no change", "least_change_taken_as_resolved": "37%"}, "dielectric constant κ": {"bar": "missed, with an error in a change of 23%, against a bar of 15% and 40% for predicting no change", "least_change_taken_as_resolved": "27%"}, "mean bond length": {"bar": "missed, with an error in a change of 2.7% among films, against a bar of 2% and 22% for predicting no change", "least_change_taken_as_resolved": "4%"}, "mean coordination number": {"bar": "missed, with an error in a change of 13% (15% among films), against a bar of 10% and 69% for predicting no change", "least_change_taken_as_resolved": "17%"}}, "failed": {"refractive index": "an error in a change of 76%, against a bar of 3.5% and 18% for predicting no change"}}, "density_g_per_cm3": {"mean": 2.188, "standard_error": 0.0, "cells": 6}, "youngs_modulus_gpa": {"mean": 145.025, "standard_error": 4.117, "cells": 6}, "refractive_index": {"mean": 2.374, "standard_error": 0.079, "cells": 3}, "static_dielectric_constant": {"mean": 9.374, "standard_error": 0.268, "cells": 3}, "mean_coordination": {"mean": 3.297, "standard_error": 0.011, "cells": 6}, "mean_bond_length_angstrom": {"mean": 1.774, "standard_error": 0.003, "cells": 6}, "formation_energy_ev_per_atom": {"mean": -0.096, "standard_error": 0.02, "cells": 6}, "pressure_gpa": {"mean": -4.552, "standard_error": 0.565, "cells": 6}, "reuss_lower_bound_on_youngs_modulus_gpa": 139.348, "neighbours": {"C": {"C": {"number": 1.121, "median_distance_angstrom": 1.369}, "N": {"number": 0.136, "median_distance_angstrom": 1.309}, "Si": {"number": 1.682, "median_distance_angstrom": 1.889}}, "N": {"C": {"number": 0.155, "median_distance_angstrom": 1.309}, "Si": {"number": 2.736, "median_distance_angstrom": 1.76}}, "Si": {"C": {"number": 1.461, "median_distance_angstrom": 1.889}, "N": {"number": 2.088, "median_distance_angstrom": 1.76}, "Si": {"number": 0.368, "median_distance_angstrom": 2.393}}}, "notes_on_the_results": {"remarks": ["Cell 1 gave no response to a field. Its Born charges missed their sum rule by over 0.1 e an atom, as a stalled run's can, and it is left out.", "The cells that count have small voids, as 3% of their volume lies over 2.5 Å from any atom.", "HSE06's highest filled and lowest empty levels at Γ, which may be a defect's, lie 0.60, 1.20, 1.06, 0.72 eV apart in the cells. It puts the six levels on each side of the gap 0.60 eV further apart, on average, than r²SCAN does.", "The cells' own indices are 2.356, 2.517, 2.250.", "These cells' mean spectrum absorbs at the index's wavelength (α is about 70,000 cm⁻¹), so that figure is the real part."]}, "run_times": ["melt and quenches on learned NEPs in LAMMPS, and an anneal on PET-MAD-S 1.6, 6 runs (97 to 103 atoms): 4,139 to 6,689 s each on 4 vCPUs (AMD EPYC).", "r²SCAN+rVV10 relaxation in VASP, 6 runs (97 to 103 atoms): 373 to 1,469 s each on 16 vCPUs (AMD EPYC, Intel Xeon).", "r²SCAN response to a field in VASP, 4 runs (97 to 103 atoms): 895 to 2,063 s each on 16 vCPUs (AMD EPYC, Intel Xeon).", "r²SCAN response to a field in VASP (again, by damped steps, as the Born charges had missed their sum rule), with no result: 9,960 s on 16 vCPUs (AMD EPYC).", "r²SCAN+rVV10 elastic constants in VASP, 6 runs (97 to 103 atoms): 803 to 2,093 s each on 16 vCPUs (AMD EPYC, Intel Xeon).", "HSE06 levels in VASP, 4 runs (97 to 103 atoms): 87 to 146 s each on 16 vCPUs (AMD EPYC, Intel Xeon).", "r²SCAN optical spectrum in VASP, 4 runs (97 to 103 atoms): 381 to 943 s each on 16 vCPUs (AMD EPYC, Intel Xeon).", "r²SCAN response to a field in VASP (again, by damped steps, as the Born charges had missed their sum rule), 3 runs (97 to 103 atoms): 8,815 to 9,818 s each on 16 vCPUs (AMD EPYC).", "r²SCAN+rVV10 force constants in VASP, 3 runs (97 to 103 atoms): 458 to 1,541 s each on 16 vCPUs (AMD EPYC, Intel Xeon)."]}